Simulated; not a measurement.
{"formula": "CdAlSbSe", "space_group": "R3m", "property": "a calculation that gave no result", "of": {"calculation": "a switching path"}, "method": {"name": "a switching path, for the crystal as relaxed in r²SCAN+rVV10", "program": "The DFT code for the ground state"}, "notes": ["The remaining notes are on the crystal's structure and ground state.", "Without spin–orbit coupling, a narrow gap in r²SCAN+rVV10 of a compound of Sb, Te, Hg or Tl can be too wide as well as too narrow.", "With spin–orbit coupling a gap in r²SCAN+rVV10 is usually too narrow, so it needn't be nearer the real one than the gap without."], "structure": {"cell": {"a": 4.331, "c": 21.153}, "sites": [["Cd", "3a", 0, 0, 0], ["Al", "3a", 0, 0, 0.4951], ["Sb", "3a", 0, 0, 0.8693], ["Se", "3a", 0, 0, 0.3805]], "relaxed_in": "r²SCAN+rVV10", "starting_structure": "a calculated one, made by putting other elements into a structure from the Materials Project or the Crystallography Open Database and relaxing it with the learned potential PET-OMat"}, "ground_state": {"method": "r²SCAN+rVV10", "program": "dft", "energy_above_hull_meV_per_atom": 0, "magnetic_order": "none"}, "notes_on_the_results": {"notes": ["The polarisation would be the change from a reference, a non-polar structure halfway to the reversed crystal, and each one that DFT was given couldn't be relaxed, or changed too far as it relaxed. The search found only far references, which take a large shear, or a shift of over 1.2 Å for some atom or 0.56 Å as a root mean square. A real crystal may well not switch by so long a route."]}, "run_times": {"this_calculation": ["r²SCAN+rVV10 relaxation, 2 runs (4 atoms): 13 s (392 k-points, 5 steps) and 19 s (192 k-points, 13 steps) on 4 vCPUs (AMD EPYC).", "r²SCAN+rVV10 relaxation (4 atoms, 2,268 k-points, 4 steps): 14 s on 16 vCPUs (AMD EPYC).", "Together these used 5.9 vCPU-minutes."]}}